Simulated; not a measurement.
{"formula": "Pd5Ga2", "space_group": "Pnma", "property": "relaxed structure and formation energy", "method": {"name": "r²SCAN", "program": "dft", "known_error": "On alloys and other crystals with few anions or none in our tests, it missed measured formation enthalpies by 0.05 eV per atom and volumes by 1.5% on average. Its competing phases and elements may have used any of our builds. Put on one zero, their energies agreed within 0.13 meV per atom in nine of ten, but about one magnetic run in fifty ended in another state."}, "notes": ["A learned potential took the relaxation's first steps, and DFT finished it. No distortion of lower symmetry was looked for, except any that an order of spins or orbitals brings, so the crystal may be unstable against one.", "The hull is built from a list of measured and predicted phases of these elements, in the same method. Most of those were relaxed by a learned potential and then loosely by DFT, which in a few left the potential's cell as it was.", "In our tests the cohesive energies of 22 transition metals missed by 0.4 eV per atom on average, and a compound carries its elements' errors in proportion.", "The states at the Fermi level are averaged over about 0.1 eV.", "A label such as Pd1 counts that element's sites, in the structure's order.", "The formation energy is relative to fcc Pd (ferromagnetic in r²SCAN, unlike the real metal; the moments lower that metal by about 10 meV per Pd atom) and α-Ga.", "Our list of phases has no other structure of this formula, so none was compared."], "values": {"formation_energy_eV_per_atom": -0.569, "energy_above_hull_meV_per_atom": 1, "cohesive_energy_eV_per_atom": 4.31, "band_gap_eV": 0.0, "states_at_fermi_level_per_eV_per_atom": 0.25, "unenhanced_sommerfeld_coefficient_mJ_per_K2_per_mol_of_atoms": 0.59, "density_g_per_cm3": 10.86, "volume_Å3_per_atom": 14.66, "magnetic_order": "none", "dimensions_of_bonding": 3, "is_polar": false, "nearest_neighbours_Å": {"Pd–Ga": 2.52}, "neighbours": {"Pd1": "5 Ga (2 at 2.54, 1 at 2.59 and 2 at 3.09 Å) and 8 Pd at 2.75 to 2.95 Å", "Pd2": "4 Ga (2 at 2.55 and 2 at 2.84 Å) and 9 Pd at 2.78 to 3.02 Å", "Pd3": "4 Ga (2 at 2.52 and 2 at 3.12 Å) and 9 Pd at 2.75 to 3.02 Å", "Pd4": "4 Ga at 2.52 to 2.74 Å and 8 Pd at 2.80 to 2.87 Å [cuboctahedron]", "Pd5": "5 Ga at 2.55 to 2.93 Å and 8 Pd at 2.81 to 2.97 Å", "Ga1": "12 Pd (8 at 2.52 to 2.74 and 4 at 3.09 to 3.12 Å)", "Ga2": "10 Pd at 2.52 to 2.93 Å"}, "shortest_distances_of_other_pairs_Å": {"Ga–Ga": 3.42}, "lowest_mixture_of_other_formulas": [{"formula": "Pd13Ga5", "space_group": "C2/m", "share_of_atoms": 0.857, "formation_energy_eV_per_atom": -0.558, "structure_is_from": "the Materials Project"}, {"formula": "Pd2Ga", "space_group": "Pnma", "share_of_atoms": 0.143, "formation_energy_eV_per_atom": -0.645, "structure_is_from": "the Materials Project"}], "energy_above_that_mixture_meV_per_atom": 1}, "measured": ["Measured at an unlisted temperature: a = 5.485 Å, b = 4.083 Å and c = 18.369 Å (Khalaff and Schubert, Journal of the Less-Common Metals 37, 129, 1974; COD 1521760). The relaxed volume is 0.2% smaller. In the measured cell, the relaxed fractional coordinates put every atom within 0.07 Å of its measured place.", "Measured: volume 14.69 Å³/atom (diffraction)."], "structure": {"cell": {"a": 5.459, "b": 4.078, "c": 18.442}, "sites": [["Pd", "4c", 0.0334, 0.25, 0.0874], ["Pd", "4c", 0.0356, 0.25, 0.3815], ["Pd", "4c", 0.1421, 0.25, 0.2332], ["Pd", "4c", 0.1627, 0.25, 0.8201], ["Pd", "4c", 0.1687, 0.25, 0.5307], ["Ga", "4c", 0.1653, 0.25, 0.6763], ["Ga", "4c", 0.2034, 0.25, 0.9561]], "relaxed_in": "r²SCAN", "before_relaxation": {"source": "a measured one from the Crystallography Open Database", "space_group": "Pnma", "cell": {"a": 5.485, "b": 4.083, "c": 18.369}, "sites": [["Pd", "4c", 0.036, 0.25, 0.089], ["Pd", "4c", 0.037, 0.25, 0.383], ["Pd", "4c", 0.132, 0.25, 0.235], ["Pd", "4c", 0.167, 0.25, 0.821], ["Pd", "4c", 0.17, 0.25, 0.531], ["Ga", "4c", 0.169, 0.25, 0.677], ["Ga", "4c", 0.206, 0.25, 0.957]]}}, "notes_on_the_results": {"notes": ["The relaxed crystal is itself among the listed phases, one from the Materials Project, and the Materials Project or the COD lists a sample in its space group.", "No lower state came from starting with parallel spins."]}, "run_times": {"relaxation_and_ground_state": ["The learned potential PET-MAD, first guess at the structure, which DFT may not use (28 atoms): 10 s on 4 vCPUs (AMD EPYC).", "r²SCAN single point (28 atoms, 24 k-points, spin-polarised): 46 s on 4 vCPUs (AMD EPYC).", "r²SCAN single point, 4 runs (28 atoms): from 13 s (100 k-points, light settings) to 32 s (216 k-points) on 16 vCPUs (AMD EPYC), summing to 94 s.", "r²SCAN relaxation (28 atoms, 96 k-points, 5 steps): 32 s on 16 vCPUs (AMD EPYC).", "r²SCAN single point with band energies (28 atoms, 120 k-points, bands at 126 k-points): 47 s on 16 vCPUs (AMD EPYC).", "Together these used 50 vCPU-minutes."]}}